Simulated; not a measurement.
{"formula": "SiSF2", "space_group": "Pnna", "property": "refractive index and optical absorption", "method": {"name": "r²SCAN+rVV10 by independent particles, moved to HSE06's gap, without excitons, local fields, phonons or spin–orbit coupling", "program": "dft", "known_error": "In our tests on 54 crystals with direct gaps over 1.2 eV, it missed the refractive index measured below the gap by 3% on average, while Abbe numbers were about a quarter too high, and absorption near the edge was often only half the measured."}, "notes": ["Local fields would lower the index and the absorption most for light polarised perpendicular to its chains.", "The remaining notes are on the crystal's structure and ground state.", "The gap of a halide in r²SCAN+rVV10 is typically 25 to 35% too narrow, by our tests."], "structure": {"cell": {"a": 5.576, "b": 4.637, "c": 11.342}, "sites": [["Si", "4c", 0.25, 0, 0.151], ["S", "4d", 0.0044, 0.25, 0.25], ["F", "8e", 0.0916, 0.7005, 0.4297]], "relaxed_in": "r²SCAN+rVV10", "starting_structure": "a calculated one from the Alexandria database"}, "values": {"refractive_index_at_long_wavelengths": 1.67, "electronic_permittivity": 2.79, "refractive_index_at_589_nm": 1.7, "refractive_index_at_589_nm_by_polarisation": {"along a": 1.73, "along b": 1.73, "along c": 1.62}, "birefringence_at_long_wavelengths": 0.101, "birefringence_at_589_nm": 0.111, "abbe_number": 38, "onset_of_direct_absorption_at_1_per_μm_eV": 5.9, "onset_above_band_gap_eV": 0.57, "onset_of_direct_absorption_at_10_per_μm_eV": 6.22, "direct_absorption_at_589_nm_per_μm": 0, "efficiency_of_an_ideal_solar_cell_0.5_μm_thick_by_direct_absorption_percent": 0.0}, "ground_state": {"method": "r²SCAN+rVV10", "program": "dft", "energy_above_hull_meV_per_atom": 44, "magnetic_order": "none"}, "notes_on_the_results": {"notes": ["Every transition is moved up by 0.78 eV, which makes the least direct gap 5.33 eV, as in HSE06. That is also its band gap.", "The transition across r²SCAN+rVV10's least direct gap, at Γ, is weak: its Kane energy 2|p|²/m is 0.11 eV, as a mean over polarisations (0.00 along a, 0.00 along b and 0.34 along c). That is summed over the 2 transitions within about 0.03 eV of the lowest. The first transition at that point whose mean Kane energy is 1 eV or more lies 0.59 eV higher.", "Direct absorption that is under 1 per μm, but can still matter in a thick piece, begins at the least direct gap of 5.33 eV.", "Some polarisation reaches 1 per μm at 5.44 eV, and at 6.06 eV all of them do, a spread of 0.62 eV. By axis, it is first reached at 6.06 eV along a, 5.85 eV along b and 5.44 eV along c.", "Up to 12 eV, the mean ε₂, smoothed, has 5 peaks, of which the lowest in energy and the most prominent are 2.1 at 6.8 eV, 3.3 at 8.4 eV, 4.2 at 8.9 eV and 3.8 at 11.2 eV.", "The onsets share the error of HSE06's gap. In our tests on crystals other than halides to which it gave 4 to 6 eV, HSE06 missed 14 measured band gaps by 0.4 eV on average, nearly always too narrow, and 28 edges of absorption by as much, either way."]}, "run_times": {"this_property": ["HSE06 single point with band energies (16 atoms, 16 k-points, bands at 4 k-points): 16 s on 16 vCPUs (AMD EPYC).", "r²SCAN+rVV10 single point with independent-particle optics, 2 runs (16 atoms, 60 k-points): 19 s (1 k-point for the optics, 35 empty bands) and 3.1 min (58 empty bands) on 4 vCPUs (AMD EPYC).", "Together these used 18 vCPU-minutes."]}}